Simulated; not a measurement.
{"property": "adsorption energy", "adsorbate": "GeCl4", "adsorbate_name": "germanium tetrachloride", "adsorbate_formula": "Cl4Ge", "surface": "bare Ir(111)", "series": ["Adsorption of the compounds MCl4 on bare Ir(111), changing the central atom M", "Adsorption of GeCl4 on the close-packed faces of bare metals, changing the metal"], "definition": "The energy of the slab with one adsorbate, less those of the relaxed clean slab and the free adsorbate, so that a negative one means binding. It has no zero-point, thermal or spin–orbit term.", "method": "Plane-wave PAW DFT, with a dipole correction and Gaussian smearing of 0.2 eV, extrapolated to none. r²SCAN+rVV10 relaxed the slabs at a cutoff of 570 eV with a shifted 2×2 mesh, and their energies are single points with a shifted 3×3 mesh. rev-vdW-DF2 and vdW-DF2 each relaxed the lowest structure and its references again, with no search of its own (so a looser form may be lower in it) and with the slab scaled to its own lattice, at 510 eV (570 for vdW-DF2). The free adsorbate is in a box, at Γ with 0.01 eV of smearing. The DFT code's cutoffs are the middle of a smooth edge, and its single points have its search for lower electronic states. The slab's runs have no spin.", "slab": "The slab was cut from the bulk crystal, with 4 atomic layers. The lowest 2 are held at the bulk's places. Its cell has 64 Ir, and one adsorbate on one side, which is 0.98 per nm².", "search": "The learned potential PET-MAD with D3 and another learned potential proposed poses from 208 starts and 48 further moves. DFT took a few steps in 12 trials, and went on to relax 3. The search was for the whole molecule, and didn't look for its reactions, whose products may lie much lower. Starts were put in contact, so a barrier may lie between the gas and a structure here.", "known_errors": "Against 16 measured energies of NH₃ and small organic molecules on Cu, Ag, Au and Pt, r²SCAN+rVV10 failed our check. It missed them by 0.22 eV on average (31% of their mean), always binding too strongly, and changes between like cases by 0.22 eV (42%). The other methods' errors in the energies were 11% in rev-vdW-DF2, 34% in vdW-DF2 and 55% in RPBE (4 cases). None of those adsorbates had Cl or Ge. Against the RPA on its own structures, on Cu, Ru, Mo and TiN, r²SCAN+rVV10 bound molecules more strongly by 0.42 eV on average (44%, in 38 cases), and atoms and radicals by 0.45 eV (12%, in 17). rev-vdW-DF2 did so by 21% and 13%. In 70 random cases, two searches that were at least as thorough as this one differed by over 0.05 eV in five (by up to 1.2 eV, or about 50%), and in a sixth only one of them found a minimum with the molecule whole. So a lower structure is missed in a few per cent or more. In 25 cases, 1.3 to 2 times the area moved the energy by 0.02 eV on average (1%), and 0.19 at most. On ten metallic faces two more held layers moved CO's and O's energies by 0.06 eV on average (2%), and by 0.13 at most. ", "doubts": ["Some of these results are doubtful; see the notes after them."], "adsorption_energy_eV": {"r²SCAN+rVV10": -2.35, "rev-vdW-DF2": -2.2, "vdW-DF2": null}, "why_null": {"vdW-DF2": "It didn't keep this form in that functional. It is split into ClGe (bonded to the surface's Ir) and 3 × Cl (bonded to the surface's Ir). Within the adsorbate 3 Ge–Cl bonds opened."}, "lower_product_from_another_start": {"about": "So in r²SCAN+rVV10 the whole adsorbate is at best metastable. The barrier to this wasn't calculated and may be high, and other products may lie lower.", "binding": "It is split into Cl3Ge (bonded to the surface's Ir) and Cl (bonded to the surface's Ir). Within the adsorbate 1 Ge–Cl bond opened.", "energy_from_the_same_zero_eV": {"r²SCAN+rVV10": -2.82, "rev-vdW-DF2": -2.53}}, "in_r²SCAN+rVV10": {"geometry": {"about": "A bond here is a distance within 0.4 Å of the sum of two covalent radii, or 0.3 Å with H.", "binding": "Its Ge is bonded to 1 Ir of the surface; 3 of its Cl are each bonded to 1 Ir of the surface.", "bonds_to_the_surface": {"adsorbate Ge (which had bonds to 4 Cl) to surface Ir": {"ang": [2.4], "bond_index_ICOBI": [0.54]}, "adsorbate Cl (which had bonds to 1 Ge) to surface Ir": {"ang": [2.39, 2.39, 2.4], "bond_index_ICOBI": [0.38, 0.38, 0.38]}}, "height_of_its_lowest_Ge_over_the_outermost_Ir_ang": 2.43, "its_most_changed_bonds_free_and_adsorbed_ang": {"Ge–Cl": [[2.115, 2.555], [2.115, 2.546], [2.115, 2.531], [2.114, 2.152]]}, "largest_move_in_the_slab_but_for_H_ang": {"Ir": 0.07}, "shortest_distance_to_its_periodic_images_ang": 7.34}, "parts_of_the_energy_eV": {"straining_the_slab": 0.18, "straining_the_adsorbate": 3.75, "joining_the_two_in_those_shapes": -6.28}, "rVV10's_term_within_the_whole_eV": -0.75, "bader_charges_e": {"net_on_the_adsorbate's_atoms": -0.53, "at_its_closest_bonds_before_and_after": {"adsorbate Ge (which had bonds to 4 Cl)": [1.98, 1.32], "adsorbate Cl (which had bonds to 1 Ge)": [-0.49, -0.46], "surface Ir": [-0.07, -0.18]}}, "dipole_of_the_free_adsorbate_debye": 0.0, "work_function_clean_and_covered_eV": [5.63, 5.74], "d_band_centre_of_the_clean_site_from_the_fermi_level_eV": {"Ir": -2.32}, "vibrations": {"about": "Harmonic and unscaled. The slab is fixed but for atoms bonded to the adsorbate (unless 6.5 or more times as heavy as their partner), so some modes are partly the slab's. The zero-point change is with all of it fixed. The adsorbed list has only modes with over 12% of their kinetic energy on the adsorbate. Modes against the surface are rough, and those under 100 cm⁻¹ aren't listed.", "free_per_cm": [450, 448, 448, 387, 168, 168, 168, 123, 123], "adsorbed_per_cm": [410, 272, 271, 270, 188, 167, 162, 160, 152, 137, 133, 133, 130, 129, 128, 125, 117, 115, 107, 102, 100], "change_of_zero_point_energy_on_adsorption_eV": -0.01}, "structure": {"about": "In Å, from the slab's nearest atom, with z along the outward normal.", "cell_ang": [[10.844, 0.0, 0.0], [-5.422, 9.391, 0.0], [0.0, 0.0, 28.0]], "adsorbate": ["Ge -1.38 2.36 2.37", "Cl -0.12 4.57 2.38", "Cl -0.11 0.15 2.38", "Cl -3.91 2.37 2.39", "Cl -1.36 2.36 4.52"], "nearest_atoms_of_the_slab": ["Ir 0.00 0.00 0.00", "Ir 0.00 4.71 0.00", "Ir -4.08 2.35 0.00", "Ir -1.36 2.36 -0.03", "Ir -2.74 -0.03 -0.09", "Ir -2.75 4.74 -0.09", "Ir 1.39 2.36 -0.09", "Ir -1.37 7.07 -0.08", "Ir -1.38 -2.35 -0.08", "Ir -5.44 4.73 -0.08", "Ir -5.44 0.00 -0.08", "Ir 2.72 0.01 -0.08", "Ir 2.72 4.71 -0.08", "Ir 1.35 7.06 -0.08", "Ir 1.35 -2.35 -0.08", "Ir -6.80 2.36 -0.08"]}}, "as_the_other_functionals_relaxed_it": {"rev-vdW-DF2": {"lattice_longer_by_percent": 0.6, "bond_from_its_Ge_to_Ir_ang": 2.44}}, "orbital_levels_from_the_vacuum_eV": {"about": "An empty level within 1.2 eV of the vacuum is left out.", "r²SCAN+rVV10": {"free_adsorbate": {"highest_filled": -8.57, "lowest_empty": -3.28}}}, "notes_on_the_results": {"doubts": ["It counts as whole, but has 3 Ge–Cl bonds stretched by over 18%, and so has gone part of the way to a reaction."]}, "runs_below": "They are those on the slab with its adsorbate, and any that ran out of memory. The references' had like inputs, and are left out with their warnings. The first steps were stopped after six on purpose, which the DFT code can call a failure.", "run_times": ["relaxations with a learned potential, and not DFT (69 atoms): 13 s on one shared H100.", "search for poses with the learned potential PET-MAD-S 1.6.0 and D3 (69 atoms): 573 s on 16 vCPUs (Intel Xeon).", "r²SCAN+rVV10 first steps from several poses in the DFT code, 4 runs (69 atoms): 842 to 1,161 s each on 8 vCPUs (AMD EPYC, Intel Xeon).", "r²SCAN+rVV10 relaxation (69 atoms): 279 s on 8 vCPUs (AMD EPYC).", "r²SCAN+rVV10 forces at displaced structures, for vibrations, in the DFT code (69 atoms): 3,500 s on 8 vCPUs (AMD EPYC).", "r²SCAN+rVV10 single point, 2 runs (69 atoms): 296 to 954 s each on 8 vCPUs (AMD EPYC, Intel Xeon).", "rev-vdW-DF2 relaxation, 2 runs (69 atoms): 106 to 136 s each on 8 vCPUs (AMD EPYC).", "rev-vdW-DF2 single point, 2 runs (69 atoms): 96 to 345 s each on 8 vCPUs (AMD EPYC, Intel Xeon).", "vdW-DF2 relaxation, 2 runs (69 atoms): 343 to 533 s each on 8 vCPUs (Intel Xeon).", "vdW-DF2 single point, 2 runs (69 atoms): 103 to 113 s each on 8 vCPUs (AMD EPYC)."]}